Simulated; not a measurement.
{"formula": "Cu3GaAl2Se6", "space_group": "C2", "property": "point defect", "of": {"defect": "Cu vacancy", "site": ["Cu", "2b", 0, 0.2517, 0.5]}, "method": {"name": "r²SCAN supercell at one k-point, searched from several starting structures in PBEsol, corrected for its size, and set against HSE06's band edges", "program": "VASP 6.6.1, with our DFT code for the band edges and the permittivity, and pydefect 0.10.1 for the correction", "known_error": "This sort of defect wasn't checked systematically, but donors' levels deeper than 0.1 eV were 0.4 eV from measured ones on average, and anion vacancies' 0.6 eV; formation energies were 0.5 eV off for Schottky and Frenkel pairs, nearly all in halides, and a like calculation of neutral oxygen vacancies was 0.8 eV off."}, "notes": ["The remaining notes are on the crystal's structure and ground state.", "r²SCAN puts Cu's and Ag's filled d levels too high, so such a compound's gap is typically 0.6 to 1.1 eV too narrow, and can close."], "structure": {"cell": {"a": 7.919, "b": 11.061, "c": 12.521, "beta": 108.43}, "sites": [["Cu", "2a", 0, 0, 0], ["Cu", "2b", 0, 0.2517, 0.5], ["Cu", "4c", 0.1665, 0.5008, 0.3336], ["Cu", "4c", 0.1666, 0.75, 0.8328], ["Ga", "4c", 0.1668, 0.2505, 0.8337], ["Al", "2a", 0, 0.5005, 0], ["Al", "2b", 0, 0.7507, 0.5], ["Al", "4c", 0.1669, 1.0006, 0.3334], ["Se", "4c", 0.0822, 0.6245, 0.1665], ["Se", "4c", 0.0814, 0.8758, 0.6656], ["Se", "4c", 0.0834, 0.3765, 0.6662], ["Se", "4c", 0.0845, 0.1244, 0.1669], ["Se", "4c", 0.25, 0.3762, 0.0013], ["Se", "4c", 0.2495, 0.626, 0.5011]], "relaxed_in": "r²SCAN", "starting_structure": "a guess, made by putting other elements into another crystal's structure, and relaxing or resizing it with learned potentials"}, "values": {"host_band_gap_eV": 1.91, "stable_charges": [0, -1], "transition_levels": [{"charges": "0/-1", "above_valence_band_eV": 0.08, "below_conduction_band_eV": 1.83, "kind": "shallow acceptor"}], "formation_energy_with_fermi_level_at_valence_band_top_eV": {"0": 0.48, "-1": 0.56}, "formation_energy_with_fermi_level_in_mid_gap_eV": -0.4, "growth_for_these_energies": {"favours_the_defect": "most", "chemical_potentials_from_elements_at_0_K_eV": {"Cu": -0.49}, "in_equilibrium_with": ["elemental Se", "solid CuGaSe₂ from the Materials Project", "solid CuAl₅Se₈ (structure by analogy)"]}, "opposite_growth": {"chemical_potentials_from_elements_at_0_K_eV": {"Cu": 0.0}, "in_equilibrium_with": ["elemental Cu"], "adds_to_formation_energy_eV": 0.49}}, "ground_state": {"method": "r²SCAN", "program": "our DFT code", "energy_above_hull_meV_per_atom": 1, "magnetic_order": "none"}, "notes_on_the_results": {"notes": ["Charges from +1 to −1 were calculated, in a supercell of 72 atoms whose images lie 11.1 Å apart. There, at one mean-value k-point, away from Γ, VASP relaxed eight defect structures with PBEsol, and then, with r²SCAN, the best at each charge that the defect held. A relaxation stops, often at its first step in the second functional, once it is predicted to gain under 4 meV more in the first or 8 meV in the second, and that gain is counted. One that runs out of steps may have up to 50 meV left. The size correction (after Kumagai and Oba) uses a static permittivity of 9.6 to 10.1 by axis. Of three sites it is on the one that is lowest at a charge of −1, by 0.02 and 0.02 eV in PBEsol. Its other charges were started only there, and on another site its levels may differ. Of the four sites that Cu has, only three were calculated.", "Aligned by the mean electrostatic potential, HSE06's valence-band top lies 0.66 eV below r²SCAN's, and its conduction-band bottom 0.14 eV above r²SCAN's, whose gap is 1.12 eV with the supercell's settings. Unless it is said below, a deep level stays put while those edges move, so its depth changes by that edge's shift.", "The level (0/−1) is shallow: no deeper state of its hole was found by a search that began in PBEsol, and a hydrogen-like model with a calculated band mass of 0.59 free-electron masses binds it by roughly 0.084 eV.", "At a charge of −1, its 4 nearest Se (at first 2.42 Å away) move about 0.1 Å inwards.", "With the Fermi level less than 1.35 eV below the conduction-band bottom its energy is below zero, so it would form until it had pushed the Fermi level back."]}, "run_times": {"this_property": ["Our DFT code, r²SCAN single point (24 atoms, 24 k-points): 23 s on 4 vCPUs (AMD EPYC).", "Our DFT code, HSE06 single point with band energies (24 atoms, 45 k-points, bands at 1 k-point): 8.0 min on 32 vCPUs (AMD EPYC).", "Our DFT code, r²SCAN single point with band energies (24 atoms, 45 k-points, bands at 4 k-points): 18 s on 16 vCPUs (AMD EPYC).", "Our DFT code, r²SCAN DFPT Γ-point phonons, permittivity and Born charges with their ground state (24 atoms, 45 k-points, 192-point k-mesh for the density and further k-points of its own for the field's response): 12 min on 16 vCPUs (AMD EPYC).", "pydefect, finite-size charge corrections, 7 runs: 2 to 4 s each on 4 vCPUs (AMD EPYC), summing to 23 s.", "Its runs, timed or not, include those on the perfect crystal, and any on an element, but not those behind its hull of competing phases."]}}